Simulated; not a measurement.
{"formula": "CuMgNiF6", "space_group": "P4_2nm", "property": "band gap", "method": {"name": "HSE06, without phonons or spin–orbit coupling", "program": "dft", "known_error": "In our tests on 44 magnetic insulators of 3d metals, HSE06 missed the measured gap, mostly an edge of absorption, by 0.7 eV on average, and was usually too wide."}, "notes": ["HSE06's band edges were sought on its k-mesh, at points where the ground state's bands lie at or near their edges, and where its own levels pointed to a narrower gap. So a place that symmetry doesn't fix is usually taken from those bands, and is only rough.", "Excitations within a partly filled d shell can absorb light far below this gap.", "Coordinates of k are in the reciprocal axes of the conventional cell.", "The remaining notes are on the crystal's structure and ground state.", "r²SCAN+U can choose the wrong magnetic order, or give one to a crystal that really has none."], "caution": "The crystal's structure or ground state is in some doubt; see the notes after the results.", "values": {"band_gap_eV": 4.19, "gap_type": "indirect", "valence_top_at": "X", "conduction_bottom_at": "M", "least_direct_gap_eV": 4.3, "least_direct_gap_at": "near k = (0.2, 0.2, 0)", "sizes_of_the_largest_moments_within_atomic_spheres_μB": {"Ni": 1.75, "Cu": 0.85}}, "structure": {"cell": {"a": 4.591, "c": 9.425}, "sites": [["Cu", "2a", 0, 0, 0], ["Mg", "2a", 0, 0, 0.3321], ["Ni", "2a", 0, 0, 0.6677], ["F", "4c", 0.2028, 0.2028, 0.4978], ["F", "4c", 0.198, 0.198, 0.1717], ["F", "4c", 0.2005, 0.2005, 0.8294]], "relaxed_in": "r²SCAN+U (U = 2.4 eV on Ni)", "starting_structure": "a calculated one from the Alexandria database"}, "ground_state": {"method": "r²SCAN+U", "program": "dft", "energy_above_hull_meV_per_atom": 24, "band_gap_eV": 0.96, "magnetic_order": "antiferromagnetic", "kind_of_order_is_decided_in_this_method": false}, "notes_on_the_results": {"notes": ["The remaining notes are on the crystal's structure and ground state.", "The magnetic order is undecided, since the lowest states are too close to rank with confidence."]}, "run_times": {"this_property": ["HSE06 single point with band energies (18 atoms, 75 k-points, bands at 5 k-points, spin-polarised): 70 s on 16 vCPUs (AMD EPYC)."]}}